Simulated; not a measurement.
{"formula": "Ir5Pd", "space_group": "Cmmm", "property": "orbital make-up of the electronic states", "method": {"name": "r²SCAN, with Löwdin's projections of the states", "program": "our DFT code", "known_error": "In our tests on 61 crystals, our DFT code and VASP agreed within 0.05 eV on a centre and 1 point on a share nine times in ten, but another choice of orbitals often changes a share by 10 to 60% of itself, and typically moves a centre by 0.1 eV, or by 0.3 for an early metal's d and 0.7 for a metal's p."}, "notes": ["Our DFT code projects the states on free atoms' orbitals, made orthogonal by Löwdin's method, and our own script averages over energy, so counts and shares are approximate.", "A shell's centre is the mean energy of the middle 80% of its filled states, over all its element's atoms, and its marks are the means around their 10% and 90% points. Its count includes its share of the bonds, so a formally empty shell has one too.", "Energies are from the Fermi level, and states are counted down to −12 eV. A shell may have gaps between its marks, so its centre is a mean and needn't be a level. Weight in a distant band can pull a mark far out, and the centre too.", "Densities of states are of both spins, and are converged to about 5%, except beside narrow peaks and in dips. Those at the Fermi level are averaged over about 0.1 eV, so beside a steep edge they take in its tail.", "The rest of the states lies in shells that aren't named, such as most elements' outer s, or in no orbital, as between the atoms. Most metals' empty p shells aren't projected on, so their neighbours' counts and shares take in part of that weight.", "These states are calculated without spin–orbit coupling, which would split Ir 5d."], "structure": {"cell": {"a": 3.848, "b": 11.596, "c": 3.847}, "sites": [["Ir", "2a", 0, 0, 0], ["Ir", "4i", 0, 0.3314, 0], ["Ir", "4j", 0, 0.1715, 0.5], ["Pd", "2c", 0.5, 0, 0.5]], "relaxed_in": "r²SCAN", "starting_structure": "a calculated one from the Alexandria database"}, "values": {"filled_shells": {"Ir 5d": {"electrons_per_atom": 7.8, "centre_eV": -3.85, "lower_mark_eV": -6.8, "upper_mark_eV": -0.9}, "Pd 4d": {"electrons_per_atom": 9.1, "centre_eV": -3.99, "lower_mark_eV": -6.5, "upper_mark_eV": -1.4}}, "states_at_the_fermi_level_per_eV_per_atom": 1.09, "mean_states_per_eV_per_atom_in_ranges_from_the_fermi_level": {"−1.5 to 0 eV": 0.92, "−0.3 to 0 eV": 0.88, "0 to 0.3 eV": 1.22, "0 to 1.5 eV": 1.0}, "shares_at_the_fermi_level_percent": {"Ir 5d": 85, "Pd 4d": 10, "the rest": 5}, "states_at_the_fermi_level_per_eV_per_atom_of_its_element": {"Ir 5d": 1.12, "Pd 4d": 0.66}}, "ground_state": {"method": "r²SCAN", "program": "our DFT code", "energy_above_hull_meV_per_atom": 91, "magnetic_order": "none"}, "notes_on_the_results": {"notes": ["Within 1.5 eV of the Fermi level the density of states, per eV and atom and averaged over about 0.1 eV, is highest (1.60) at +0.40 eV. It stays above half of that from −0.23 to +1.03 eV. Within 1.5 eV of the Fermi level it is lowest (0.37) at the upper end of that range."]}, "run_times": {"this_property": ["Our DFT code, r²SCAN single point with density of states (6 atoms, 900 k-points, 5,508-point k-mesh for the density of states): 21 s on 16 vCPUs (AMD EPYC)."]}}